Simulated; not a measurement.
{"formula": "Ba2CaAl2P4", "space_group": "C2/m", "property": "lattice thermal conductivity", "of": {"temperature_K": 600}, "method": {"name": "the phonons' Boltzmann equation with three-phonon, four-phonon and isotope scattering, and wave-like tunnelling between branches, on forces from r²SCAN+rVV10", "program": "The DFT code, phono3py 4.13 and FourPhonon 1.3, with our own scripts for the force constants", "known_error": "In our test of r²SCAN near 300 K on 44 crystals that are bonded in three dimensions, it lay typically 13% above single crystals' measured values and 50% above polycrystals', and one in ten was off by a factor of 2."}, "notes": ["Ba and Ca are ordered here on sites with like surroundings, over which a real sample may mix them at random. The conductivity is the ordered model's. Scattering by disorder is left out, so the disordered alloy's may be several times lower, above all where it mixes unlike masses.", "The conductivity is a mean over directions, for the perfect lattice as it is at 0 K, whether or not that survives to this temperature.", "The force constants were fitted to the forces in 158 randomly displaced supercells, with Born charges found by perturbation theory with r²SCAN.", "The strongest bonds set the cubic forces' share, which says little of a loosely held atom.", "The carriers' medians are weighted by the heat that each mode carries, and that of the free path needn't be the product of the other two. These medians follow whichever modes still carry the heat, so more scattering can raise them.", "The carriers' speed along a direction is only its part that way, and the figures that name no direction are of the mean.", "Branches are counted from the lowest at each wavevector.", "The phonons' mesh has 1,350 wavevectors, and a listed mode's share of the heat is that of all its equivalent wavevectors together. The modes nearest Γ also stand for the longer waves that the mesh misses, so their shares, and those of the lowest frequencies, depend on the mesh.", "Tunnelling between branches is in the conductivity, and is left out of the shares of the heat and of the medians.", "Wavevectors q are in the reciprocal axes of the conventional cell."], "caution": "The crystal's structure or ground state is in some doubt; see the notes after the results.", "structure": {"cell": {"a": 15.568, "b": 4.015, "c": 7.581, "beta": 109.69}, "sites": [["Ba", "4i", 0.1233, 0, 0.5421], ["Ca", "2a", 0, 0, 0], ["Al", "4i", 0.329, 0, 0.0229], ["P", "4i", 0.2109, 0, 0.1747], ["P", "4i", 0.4723, 0, 0.2469]], "relaxed_in": "r²SCAN+rVV10", "starting_structure": "a calculated one from the Alexandria database"}, "values": {"conductivity_W_per_m_K": 1.9, "conductivity_by_axis_W_per_m_K": {"a": 1.6, "b": 2.7, "c": 1.3}, "principal_conductivities_W_per_m_K": [1.3, 1.7, 2.7], "isotopically_pure_conductivity_W_per_m_K": 1.9, "conductivity_in_100_nm_grains_W_per_m_K": 1.5, "conductivity_by_axis_within_one_100_nm_grain_W_per_m_K": {"a": 1.3, "b": 2.3, "c": 0.94}, "frequency_below_which_heat_is_carried_in_100_nm_grains_cm-1": {"50%": 64, "90%": 217}, "percent_of_heat_by_the_lowest_three_branches_in_100_nm_grains": 51, "lattice_thermal_diffusivity_mm2_per_s": 1.2, "isochoric_heat_capacity_MJ_per_m3_K": 1.63, "heat_carriers": {"median_free_path_nm": 13, "median_speed_km_per_s": 2.5, "median_lifetime_ps": 5.8, "percent_of_heat_capacity_that_carries_half_the_heat": 1.4}, "heat_carriers_along_the_best_direction": {"median_speed_km_per_s": 1.8, "median_lifetime_ps": 3.4, "percent_of_heat_capacity_that_carries_half_the_heat": 2.5}, "heat_carriers_along_the_worst_direction": {"median_speed_km_per_s": 2.1, "median_lifetime_ps": 10, "percent_of_heat_capacity_that_carries_half_the_heat": 0.24}, "frequency_below_which_heat_is_carried_cm-1": {"50%": 54, "90%": 201}, "percent_of_heat_by_frequency_cm-1": {"0 to 50": 46, "50 to 100": 24, "100 to 150": 10, "150 to 200": 9, "200 to 250": 4, "250 to 300": 2, "over 300": 5}, "percent_of_heat_by_branch": {"1": 15, "2": 24, "3": 21, "4": 5, "5": 3, "6": 2, "7 to 27": 30}, "modes_that_carry_the_most_heat": [{"branch": 3, "at": "q = (0, 0, 1/9)", "equivalent_wavevectors": 2, "frequency_cm-1": 28, "speed_km_per_s": 5.4, "lifetime_ps": 38, "percent_of_heat": 3.2}, {"branch": 3, "at": "q = (0, 1/15, 0)", "equivalent_wavevectors": 2, "frequency_cm-1": 30, "speed_km_per_s": 5.3, "lifetime_ps": 32, "percent_of_heat": 3.0}, {"branch": 2, "at": "q = (1/5, 0, −1/9)", "equivalent_wavevectors": 2, "frequency_cm-1": 17, "speed_km_per_s": 3.1, "lifetime_ps": 58, "percent_of_heat": 1.6}, {"branch": 3, "at": "q = (1/5, 1/15, 0)", "equivalent_wavevectors": 4, "frequency_cm-1": 37, "speed_km_per_s": 4.8, "lifetime_ps": 13, "percent_of_heat": 1.5}, {"branch": 2, "at": "q = (0, 1/15, 1/9)", "equivalent_wavevectors": 4, "frequency_cm-1": 25, "speed_km_per_s": 3.1, "lifetime_ps": 28, "percent_of_heat": 1.4}, {"branch": 3, "at": "q = (1/5, 1/15, −1/9)", "equivalent_wavevectors": 4, "frequency_cm-1": 38, "speed_km_per_s": 4.5, "lifetime_ps": 12, "percent_of_heat": 1.3}, {"branch": 3, "at": "q = (0, 1/15, 1/9)", "equivalent_wavevectors": 4, "frequency_cm-1": 38, "speed_km_per_s": 4.6, "lifetime_ps": 11, "percent_of_heat": 1.2}, {"branch": 3, "at": "q = (1/5, 0, 0)", "equivalent_wavevectors": 2, "frequency_cm-1": 23, "speed_km_per_s": 4.9, "lifetime_ps": 18, "percent_of_heat": 1.1}], "heat_capacity_weighted_anharmonic_linewidth_percent_of_frequency": 2.9, "cubic_forces_at_classical_thermal_displacements_percent_of_harmonic": 26, "four_phonon_percent_of_heat_carrying_phonons_scattering": 12, "tunnelling_percent_of_conductivity": 9}, "ground_state": {"method": "r²SCAN+rVV10", "program": "dft", "energy_above_hull_meV_per_atom": 6, "magnetic_order": "none"}, "notes_on_the_results": {"notes": ["The direction of the lowest principal value lies 5° from c.", "The conductivity would be 13% higher without four-phonon scattering, and 1% lower in the relaxation-time approximation.", "Our own correction for the longest sound waves, which phono3py's mesh samples poorly, gives 9% of the conductivity.", "The grains' walls are taken to scatter every phonon. The conductivity in grains includes 0.16 W/(m K) of tunnelling, which was calculated again with the walls' scattering added to the modes' widths. The values by axis within one grain include tunnelling.", "Tunnelling isn't calculated again for the mean values without four-phonon scattering and with one isotope of each element, but is held at 0.16 W/(m K).", "By the fitted force constants, the lowest optical mode at Γ is 57 cm⁻¹, moving the atoms mostly along b, with 100% of its kinetic energy on Ba; and the lowest mode of the waves that double the cell, at q = (0, 0, 1/2), is 40 cm⁻¹, moving the atoms mostly along b, with 69% of its kinetic energy on Ba and 16% on P. A mode can be low because its atoms are heavy, so these shares needn't show which atom is held most loosely.", "A separate calculation of its harmonic spectrum, by frozen waves, found no imaginary mode at its own wavevectors.", "The remaining notes are on the crystal's structure and ground state.", "At its size, the gap in r²SCAN+rVV10 is typically 20 to 40% too narrow, by our tests, and can be under half the real one."]}, "run_times": {"this_property": ["Drawing of randomly displaced supercells: 2 s on 4 vCPUs (AMD EPYC).", "r²SCAN+rVV10 single point, 126 runs: from 5 s (45 atoms, 4 k-points) to 15 s (45 atoms, 2×2×2 k-mesh) on 16 vCPUs, summing to 19 min.", "r²SCAN+rVV10 single point, 36 runs (27 atoms): from 9 s to 17 s (both of those: 2×2×2 k-mesh) on 4 vCPUs (AMD EPYC), summing to 7.6 min.", "r²SCAN DFPT permittivity and Born charges with their ground state (9 atoms, 200 k-points, 945-point k-mesh for the density and further k-points of its own for the field's response): 68 s on 16 vCPUs (AMD EPYC).", "phono3py and FourPhonon, phonon Boltzmann transport with three-phonon scattering and randomly sampled four-phonon processes, after a fit of force constants to given forces (9 atoms, 1,350 three-phonon q-points): 6.3 min on 16 vCPUs (Intel Xeon).", "Together these used 7.5 vCPU-hours."]}}